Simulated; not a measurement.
{"formula": "BaAu2SnSe3S", "space_group": "P1", "property": "phonon spectrum", "method": {"name": "harmonic phonons by finite displacements in r²SCAN+rVV10", "program": "The DFT code for the forces and phonopy 4.13 for the dynamical matrices, with our own scripts for the force constants, their interpolation and the sums", "known_error": "In our tests of r²SCAN on insulators without moments, the highest optical frequency at Γ, without any longitudinal shift, was typically 1.3% from the measured one (91 crystals) and the entropy at 298 K 1.2% (62), with nine in ten within about 6 and 4%, but one soft polar mode was 30% too low. Those tests had phonopy's usual interpolation, and not this one, which hasn't been tested against measurement. It's least sure for the softest sound waves, which it can make too stiff or too soft, and so for the displacements, above all in layers, chains or molecules."}, "notes": ["The force constants are from frozen waves at 8 distinct wavevectors, on a superlattice that is at least 13 Å across.", "The LO–TO splitting is from Born charges and ε∞ found by perturbation theory with r²SCAN.", "The optical frequencies at Γ are without the shift of the longitudinal modes.", "The sums over the modes are given whether or not the crystal survives to each temperature, and leave out anharmonicity and thermal expansion.", "An instability between the calculated wavevectors could be missed, as could a weak one to a uniform strain.", "The Debye temperature is that of a Debye spectrum with the same mean frequency, and can lie far from the usual one, which rests on the sound waves.", "Wavevectors q are in the reciprocal axes of the conventional cell.", "The values leave out spin–orbit coupling."], "caution": "The crystal's structure or ground state is in some doubt; see the notes after the results.", "values": {"has_imaginary_modes": false, "highest_frequency_cm-1": 333, "optical_frequencies_at_gamma_cm-1": [30, 34, 50, 56, 58, 65, 76, 87, 97, 104, 108, 122, 152, 187, 196, 201, 221, 228, 234, 306, 322], "highest_longitudinal_frequency_at_gamma_cm-1": 333, "frequencies_at_zone_boundary_cm-1": {"q = (1/2, 0, 0)": [13, 25, 37, 43, 43, 51, 56, 57, 60, 68, 87, 95, 107, 111, 122, 156, 189, 200, 201, 223, 231, 236, 306, 327], "q = (0, 1/2, 1/2)": [18, 26, 35, 42, 44, 54, 57, 60, 63, 71, 84, 97, 108, 111, 119, 150, 189, 199, 202, 224, 234, 235, 308, 324], "q = (0, 1/2, 0)": [23, 26, 40, 42, 45, 47, 57, 62, 75, 77, 84, 98, 101, 109, 124, 153, 187, 197, 200, 221, 230, 235, 310, 326], "q = (1/2, 1/2, 1/2)": [24, 34, 41, 46, 48, 54, 57, 63, 73, 75, 95, 100, 104, 105, 119, 154, 181, 198, 206, 222, 230, 240, 309, 324], "q = (1/2, 0, 1/2)": [24, 28, 36, 40, 44, 47, 57, 62, 75, 76, 81, 99, 101, 112, 125, 156, 186, 197, 204, 222, 230, 240, 306, 322], "q = (1/2, 1/2, 0)": [25, 32, 40, 43, 46, 48, 52, 60, 65, 74, 75, 87, 106, 118, 123, 158, 188, 198, 204, 223, 232, 236, 308, 323], "q = (0, 0, 1/2)": [27, 36, 41, 44, 45, 50, 52, 59, 62, 74, 78, 87, 104, 114, 124, 152, 188, 197, 205, 223, 232, 234, 306, 328]}, "dispersion_cm-1": {"(ζ, 0, 0)": {"ζ = 0": [0, 0, 0, 33, 37, 50, 56, 58, 65, 76, 87, 98, 105, 111, 123, 154, 187, 197, 201, 226, 228, 236, 306, 330], "ζ = 1/8*": [10, 12, 24, 34, 39, 49, 54, 59, 64, 75, 87, 95, 105, 111, 123, 154, 187, 198, 201, 225, 229, 236, 306, 330], "ζ = 1/4*": [18, 20, 35, 41, 43, 48, 51, 58, 60, 73, 88, 93, 106, 112, 123, 155, 188, 199, 201, 224, 230, 236, 306, 328], "ζ = 3/8*": [18, 24, 37, 40, 45, 51, 56, 57, 58, 70, 87, 94, 107, 112, 122, 156, 188, 200, 201, 223, 231, 236, 306, 327], "ζ = 1/2": [13, 25, 37, 43, 43, 51, 56, 57, 60, 68, 87, 95, 107, 111, 122, 156, 189, 200, 201, 223, 231, 236, 306, 327]}, "(0, ζ, 0)": {"ζ = 0": [0, 0, 0, 30, 37, 50, 57, 58, 65, 76, 87, 97, 104, 110, 130, 156, 187, 197, 201, 221, 230, 236, 309, 327], "ζ = 1/8*": [9, 11, 18, 32, 39, 49, 58, 59, 64, 76, 86, 98, 104, 111, 129, 156, 187, 197, 200, 221, 230, 236, 309, 327], "ζ = 1/4*": [16, 20, 31, 37, 42, 49, 57, 62, 65, 76, 85, 98, 102, 112, 127, 155, 187, 197, 200, 221, 230, 236, 309, 326], "ζ = 3/8*": [21, 25, 38, 41, 43, 48, 57, 62, 72, 76, 83, 98, 102, 110, 125, 154, 187, 197, 200, 221, 230, 235, 310, 326], "ζ = 1/2": [23, 26, 40, 42, 45, 47, 57, 62, 75, 77, 84, 98, 101, 109, 124, 153, 187, 197, 200, 221, 230, 235, 310, 326]}, "(0, 0, ζ)": {"ζ = 0": [0, 0, 0, 31, 35, 50, 57, 58, 65, 76, 87, 98, 107, 108, 127, 154, 187, 197, 202, 223, 232, 234, 306, 332], "ζ = 1/8*": [12, 13, 22, 33, 37, 49, 55, 59, 64, 75, 86, 96, 107, 108, 127, 154, 187, 197, 203, 223, 232, 234, 306, 331], "ζ = 1/4*": [21, 25, 36, 40, 44, 48, 51, 59, 62, 73, 82, 93, 106, 110, 126, 153, 187, 197, 203, 224, 232, 234, 306, 330], "ζ = 3/8*": [27, 33, 40, 43, 46, 48, 52, 59, 63, 71, 78, 91, 104, 112, 125, 152, 188, 197, 204, 224, 232, 234, 306, 328], "ζ = 1/2": [27, 36, 41, 44, 45, 50, 52, 59, 62, 74, 78, 87, 104, 114, 124, 152, 188, 197, 205, 223, 232, 234, 306, 328]}}, "density_of_states": {"bin_width_cm-1": 20, "percent_of_modes": [1, 12, 18, 12, 7, 9, 4, 4, 0, 8, 4, 12, 0, 0, 0, 4, 4]}, "mean_frequency_cm-1": 128, "mean_frequency_by_element_cm-1": {"Ba": 65, "Au": 73, "Sn": 141, "Se": 145, "S": 236}, "debye_temperature_of_the_mean_frequency_K": 245, "widest_gap_cm-1": 63, "branch_groups": [{"branches": 15, "range_cm-1": [0, 131], "kinetic_energy_percent": {"Au": 35, "Se": 31, "Ba": 20, "Sn": 12}}, {"branches": 1, "range_cm-1": [150, 168], "kinetic_energy_percent": {"S": 82, "Se": 11}}, {"branches": 1, "range_cm-1": [181, 189], "kinetic_energy_percent": {"Se": 96}}, {"branches": 2, "range_cm-1": [196, 206], "kinetic_energy_percent": {"Se": 81}}, {"branches": 3, "range_cm-1": [221, 243], "kinetic_energy_percent": {"Se": 57, "Sn": 29, "Au": 13}}, {"branches": 1, "range_cm-1": [306, 310], "kinetic_energy_percent": {"S": 85, "Au": 11}}, {"branches": 1, "range_cm-1": [322, 333], "kinetic_energy_percent": {"S": 82, "Sn": 17}}], "zero_point_energy_meV_per_atom": 23.7, "vibrational_free_energy_meV_per_atom": {"50 K": 22, "100 K": 14, "200 K": -16, "298 K": -56, "600 K": -224, "1000 K": -507}, "vibrational_entropy_J_per_K_mol_atoms": {"50 K": 9.9, "100 K": 20.5, "200 K": 35.0, "298 K": 44.3, "600 K": 61.3, "1000 K": 73.9}, "isochoric_heat_capacity_J_per_K_mol_atoms": {"50 K": 12.2, "100 K": 18.5, "200 K": 22.7, "298 K": 23.9, "600 K": 24.7, "1000 K": 24.8}, "isochoric_specific_heat_at_298_K_J_per_g_K": 0.208, "mean_on_site_force_constant_N_per_m": {"Ba": 42, "Au": 106, "Sn": 196, "Se": 119, "S": 122}, "rms_displacement_along_one_axis_at_298_K_Å": {"Ba": 0.155, "Au": 0.143, "Sn": 0.124, "Se": 0.136, "S": 0.138}, "rms_displacement_along_one_axis_at_0_K_Å": {"Ba": 0.048, "Au": 0.042, "Sn": 0.041, "Se": 0.047, "S": 0.057}, "rms_displacement_by_axis_at_298_K_Å": {"Ba": {"a": 0.167, "b": 0.142, "c": 0.145}, "Au": {"a": 0.143, "b": 0.145, "c": 0.145}, "Sn": {"a": 0.126, "b": 0.124, "c": 0.126}, "Se": {"a": 0.136, "b": 0.138, "c": 0.129}, "S": {"a": 0.147, "b": 0.124, "c": 0.156}}}, "structure": {"cell": {"a": 6.632, "b": 6.685, "c": 6.706, "alpha": 103.27, "beta": 119.15, "gamma": 106.07}, "sites": [["Ba", "1a", 0, 0, 0], ["Au", "1a", 0.4979, 0.6773, 0.1761], ["Au", "1a", 0.5022, 0.3133, 0.837], ["Sn", "1a", 0.9932, 0.4906, 0.4942], ["Se", "1a", 0.0248, 0.4917, 0.8902], ["Se", "1a", 0.3996, 0.4912, 0.5414], ["Se", "1a", 0.9714, 0.8594, 0.4651], ["S", "1a", 0.6154, 0.1457, 0.1185]], "relaxed_in": "r²SCAN+rVV10", "starting_structure": "a calculated one from the Open Quantum Materials Database"}, "ground_state": {"method": "r²SCAN+rVV10", "program": "dft", "energy_above_hull_meV_per_atom": 27, "magnetic_order": "none"}, "notes_on_the_results": {"notes": ["For the interpolation, each force constant, apart from the dipoles' part, which is summed by Ewald's method, is shared among its pair's periodic images, with weights that fall as the seventh power of their distance, and the shares are then adjusted to meet Born and Huang's conditions of rotational invariance and zero stress. That leaves the modes at the superlattice's own wavevectors as they were calculated.", "The zone's boundary is listed only where a wave doubles the cell. The softest mode there has 40% of its kinetic energy on Se, 30% on Au, 15% on Sn and 12% on Ba. Se moves furthest.", "The dispersion's lines are in the reciprocal axes of the conventional cell, and run from Γ up to the wave that doubles the primitive cell. A point with * is interpolated, which is least sure for the lowest branches, and can make a real mode imaginary, or an imaginary one real. At ζ = 0 the longitudinal modes have their shift for that direction.", "The remaining notes are on the crystal's structure and ground state.", "At its size, the gap in r²SCAN+rVV10 is typically 20 to 40% too narrow, by our tests, and can be under half the real one."]}, "run_times": {"this_property": ["r²SCAN+rVV10 single point, 226 runs: from 12 s (8 atoms, 288 k-points) to 1.9 min (16 atoms, 144 k-points) on 16 vCPUs, summing to 2.4 h.", "r²SCAN DFPT permittivity and Born charges with their ground state (8 atoms, 5×5×5 k-mesh, further k-points of its own for the field's response): 68 s on 16 vCPUs (AMD EPYC).", "phonopy, phonon spectrum and thermal properties from given force constants (8 atoms): 3 s on 4 vCPUs (AMD EPYC).", "phonopy, phonon spectrum and thermal properties from given force constants (8 atoms): 19 s on 1 vCPU (Intel Xeon).", "phonopy, phonon density of states from given force constants (8 atoms): 7 s on 1 vCPU (Intel Xeon).", "phonopy, phonon dispersion from given force constants (8 atoms): 1 s on 1 vCPU (Intel Xeon).", "Together these used 38 vCPU-hours."]}}